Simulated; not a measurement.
{"series": "On α-AlF₃(01-12) at its fivefold site, HL hands one L to one Al atom, and leaves with one of the surface's halogen atoms", "what_changes": "the ligand L", "about": "These values are gathered from the members' own records, and the series may have further members that aren't given here. A pair of members is compared in the methods that have both. The methods disagree on it if two put it in opposite orders, each by more than any stated margin, and it's otherwise too close to tell if one is within that margin. Signs are counted likewise. A percentage is null where the mean size is within the margin. Agreement between methods doesn't show that they're right.", "quantities": [{"quantity": "the largest rise on the whole way from the reactants to the products, any desorption included, in eV", "methods_and_checks": ["A model of a step in thermal atomic layer etching. Materials and reagents are varied systematically, so this pair needn't be a known or workable etch. A star marks what is bound to the surface. Each gas is the one written molecule, though some would condense or form dimers, as those of Al and Ga do strongly. Plane-wave PAW DFT on slabs in the DFT code, with no zero-point terms. A learned potential proposed the structures, r²SCAN+rVV10 converged them, and any other method is a single point on those. This sort missed our check against the temperatures at which chlorosilanes begin to exchange Cl for F on fluoride powders, which tests only an order. Over 14 cases, the path's highest point over the free reagent in r²SCAN+rVV10 put 16 of 22 like pairs (73%) in the measured order, where the mark was 75% and chance gives 50%. No other reagent or sort of surface was tested. Si(CH₃)₄, which doesn't react, lay above SiCl₄ on 5 of the 5 fluorides that have both values, where the mark was 5 of 6. No single step's measured barrier was found. RPBE has no dispersion term, so can put a state that dispersion binds, as it does a large adsorbed molecule, far too high. The methods' agreement is therefore also counted without it. A search with twice the effort and another seed led DFT to a highest saddle or a product over 0.1 eV lower in 8 of 28 repeated cases (by up to 1.19 eV), and to another sort of outcome in 3. On bare oxides alone, it found a lower one in 4 of 7. "], "members": [{"member": "Br", "note": "F* + HBr → Br* + HF. H goes to a terminal F that isn't bonded to that Al atom. Once the gas had left, the ligand moved to another atom. The path was followed only to where the leaving halogen is still bonded to the surface, so a saddle may follow, and the rise may be larger. In r²SCAN+rVV10 it is the leaving molecule's desorption (with any later settling of the surface), after the exchange, from the most strongly bound state that a separate search found, into which no path was calculated. Along the path alone it's 1.40 eV. No saddle was found on its path. Its own record lists a doubt.", "r²SCAN+rVV10": 1.67, "HSE06-D3(BJ)": 1.45, "rev-vdW-DF2": 1.44, "RPBE": 0.93, "ωB97M-V": 1.51}, {"member": "Cl", "note": "F* + HCl → Cl* + HF. H goes to a terminal F that isn't bonded to that Al atom. Once the gas had left, the ligand moved to another atom. The path was followed only to where the leaving halogen is still bonded to the surface, so a saddle may follow, and the rise may be larger. In r²SCAN+rVV10 it is the leaving molecule's desorption (with any later settling of the surface), after the exchange, from the most strongly bound state that a separate search found, into which no path was calculated. Along the path alone it's 1.47 eV. No saddle was found on its path. Its own record lists a doubt.", "r²SCAN+rVV10": 1.65, "HSE06-D3(BJ)": 1.43, "rev-vdW-DF2": 1.43, "RPBE": 0.92, "ωB97M-V": 1.5}, {"member": "HCOO", "note": "F* + HCOOH → HCOO* + HF. H goes to a terminal F that isn't bonded to that Al atom. A learned potential found a lower route with no saddle. Its own record lists a doubt.", "r²SCAN+rVV10": 1.74, "HSE06-D3(BJ)": 1.78, "rev-vdW-DF2": 1.66, "RPBE": 1.75, "ωB97M-V": 1.74}, {"member": "I", "note": "F* + HI → I* + HF. H goes to a terminal F that isn't bonded to that Al atom. The path was followed only to where the leaving halogen is still bonded to the surface, so a saddle may follow, and the rise may be larger. In r²SCAN+rVV10 it is the leaving molecule's desorption (with any later settling of the surface), after the exchange, from the most strongly bound state that a separate search found, into which no path was calculated. Along the path alone it's 1.38 eV. No saddle was found on its path. Its own record lists a doubt.", "r²SCAN+rVV10": 1.7, "HSE06-D3(BJ)": 1.5, "rev-vdW-DF2": 1.47, "RPBE": 1.05, "ωB97M-V": 1.55}, {"member": "acac", "note": "F* + Hacac → acac* + HF. acac is acetylacetonate. H goes to a terminal F that isn't bonded to that Al atom. No path was found."}, {"member": "hfac", "note": "F* + Hhfac → hfac* + HF. hfac is hexafluoroacetylacetonate. H goes to a terminal F that isn't bonded to that Al atom. No path was found."}], "agreement": {"margin": 0.03, "all methods but RPBE": {"on_each_member's_sign": {"agree": 4, "disagree": 0}, "on_each_pair's_order": {"agree": 4, "disagree": 0, "too_close_to_tell": 2}}, "all methods": {"on_each_member's_sign": {"agree": 4, "disagree": 0}, "on_each_pair's_order": {"agree": 4, "disagree": 0, "too_close_to_tell": 2}}, "HSE06-D3(BJ) against r²SCAN+rVV10": {"on_each_member's_sign": {"agree": 4, "disagree": 0}, "on_each_pair's_order": {"agree": 4, "disagree": 0, "too_close_to_tell": 2}, "mean_difference": -0.15, "mean_absolute_difference_as_percent_of_the_mean_size": 10.1, "mean_absolute_difference_in_changes_between_members_as_percent_of_their_mean_size": 266.7}, "rev-vdW-DF2 against r²SCAN+rVV10": {"on_each_member's_sign": {"agree": 4, "disagree": 0}, "on_each_pair's_order": {"agree": 4, "disagree": 0, "too_close_to_tell": 2}, "mean_difference": -0.19, "mean_absolute_difference_as_percent_of_the_mean_size": 11.2, "mean_absolute_difference_in_changes_between_members_as_percent_of_their_mean_size": 153.3}, "ωB97M-V against r²SCAN+rVV10": {"on_each_member's_sign": {"agree": 4, "disagree": 0}, "on_each_pair's_order": {"agree": 4, "disagree": 0, "too_close_to_tell": 2}, "mean_difference": -0.115, "mean_absolute_difference_as_percent_of_the_mean_size": 6.8, "mean_absolute_difference_in_changes_between_members_as_percent_of_their_mean_size": 160.0}, "RPBE against r²SCAN+rVV10": {"on_each_member's_sign": {"agree": 4, "disagree": 0}, "on_each_pair's_order": {"agree": 4, "disagree": 0, "too_close_to_tell": 2}, "mean_difference": -0.527, "mean_absolute_difference_as_percent_of_the_mean_size": 31.5, "mean_absolute_difference_in_changes_between_members_as_percent_of_their_mean_size": 776.7}}}, {"quantity": "the adsorption energy, in eV", "methods_and_checks": ["A model of a step in thermal atomic layer etching. Materials and reagents are varied systematically, so this pair needn't be a known or workable etch. A star marks what is bound to the surface. Each gas is the one written molecule, though some would condense or form dimers, as those of Al and Ga do strongly. Plane-wave PAW DFT on slabs in the DFT code, with no zero-point terms. A learned potential proposed the structures, r²SCAN+rVV10 converged them, and any other method is a single point on those. This sort missed our check against the temperatures at which chlorosilanes begin to exchange Cl for F on fluoride powders, which tests only an order. Over 14 cases, the path's highest point over the free reagent in r²SCAN+rVV10 put 16 of 22 like pairs (73%) in the measured order, where the mark was 75% and chance gives 50%. No other reagent or sort of surface was tested. Si(CH₃)₄, which doesn't react, lay above SiCl₄ on 5 of the 5 fluorides that have both values, where the mark was 5 of 6. No single step's measured barrier was found. RPBE has no dispersion term, so can put a state that dispersion binds, as it does a large adsorbed molecule, far too high. The methods' agreement is therefore also counted without it. A search with twice the effort and another seed led DFT to a highest saddle or a product over 0.1 eV lower in 8 of 28 repeated cases (by up to 1.19 eV), and to another sort of outcome in 3. On bare oxides alone, it found a lower one in 4 of 7. "], "members": [{"member": "Br", "note": "F* + HBr → Br* + HF. Once the gas had left, the ligand moved to another atom. Its own record lists a doubt.", "r²SCAN+rVV10": -1.02, "HSE06-D3(BJ)": -0.93, "rev-vdW-DF2": -0.85, "RPBE": -0.26, "ωB97M-V": -0.86}, {"member": "Cl", "note": "F* + HCl → Cl* + HF. Once the gas had left, the ligand moved to another atom. Its own record lists a doubt.", "r²SCAN+rVV10": -1.11, "HSE06-D3(BJ)": -0.99, "rev-vdW-DF2": -0.94, "RPBE": -0.37, "ωB97M-V": -0.96}, {"member": "HCOO", "note": "F* + HCOOH → HCOO* + HF. Its own record lists a doubt.", "r²SCAN+rVV10": -2.17, "HSE06-D3(BJ)": -2.02, "rev-vdW-DF2": -1.89, "RPBE": -1.16, "ωB97M-V": -2.1}, {"member": "I", "note": "F* + HI → I* + HF. Its own record lists a doubt.", "r²SCAN+rVV10": -0.84, "HSE06-D3(BJ)": -0.82, "rev-vdW-DF2": -0.7, "RPBE": -0.12, "ωB97M-V": -0.8}, {"member": "acac", "note": "F* + Hacac → acac* + HF. acac is acetylacetonate.", "r²SCAN+rVV10": -2.41, "HSE06-D3(BJ)": -2.22, "rev-vdW-DF2": -2.08, "RPBE": -0.99, "ωB97M-V": -2.38}, {"member": "hfac", "note": "F* + Hhfac → hfac* + HF. hfac is hexafluoroacetylacetonate.", "r²SCAN+rVV10": -1.89, "HSE06-D3(BJ)": -1.58, "rev-vdW-DF2": -1.52, "RPBE": -0.34, "ωB97M-V": -1.78}], "agreement": {"margin": 0.03, "all methods but RPBE": {"on_each_member's_sign": {"agree": 6, "disagree": 0}, "on_each_pair's_order": {"agree": 15, "disagree": 0}}, "all methods": {"on_each_member's_sign": {"agree": 6, "disagree": 0}, "on_each_pair's_order": {"agree": 13, "disagree": 1, "too_close_to_tell": 1}}, "HSE06-D3(BJ) against r²SCAN+rVV10": {"on_each_member's_sign": {"agree": 6, "disagree": 0}, "on_each_pair's_order": {"agree": 15, "disagree": 0}, "mean_difference": 0.147, "mean_absolute_difference_as_percent_of_the_mean_size": 9.3, "mean_absolute_difference_in_changes_between_members_as_percent_of_their_mean_size": 14.7}, "rev-vdW-DF2 against r²SCAN+rVV10": {"on_each_member's_sign": {"agree": 6, "disagree": 0}, "on_each_pair's_order": {"agree": 15, "disagree": 0}, "mean_difference": 0.243, "mean_absolute_difference_as_percent_of_the_mean_size": 15.5, "mean_absolute_difference_in_changes_between_members_as_percent_of_their_mean_size": 14.4}, "ωB97M-V against r²SCAN+rVV10": {"on_each_member's_sign": {"agree": 6, "disagree": 0}, "on_each_pair's_order": {"agree": 15, "disagree": 0}, "mean_difference": 0.0933, "mean_absolute_difference_as_percent_of_the_mean_size": 5.9, "mean_absolute_difference_in_changes_between_members_as_percent_of_their_mean_size": 8.4}, "RPBE against r²SCAN+rVV10": {"on_each_member's_sign": {"agree": 6, "disagree": 0}, "on_each_pair's_order": {"agree": 13, "disagree": 1, "too_close_to_tell": 1}, "mean_difference": 1.03, "mean_absolute_difference_as_percent_of_the_mean_size": 65.7, "mean_absolute_difference_in_changes_between_members_as_percent_of_their_mean_size": 53.3}}}, {"quantity": "the reaction energy, in eV", "methods_and_checks": ["A model of a step in thermal atomic layer etching. Materials and reagents are varied systematically, so this pair needn't be a known or workable etch. A star marks what is bound to the surface. Each gas is the one written molecule, though some would condense or form dimers, as those of Al and Ga do strongly. Plane-wave PAW DFT on slabs in the DFT code, with no zero-point terms. A learned potential proposed the structures, r²SCAN+rVV10 converged them, and any other method is a single point on those. This sort missed our check against the temperatures at which chlorosilanes begin to exchange Cl for F on fluoride powders, which tests only an order. Over 14 cases, the path's highest point over the free reagent in r²SCAN+rVV10 put 16 of 22 like pairs (73%) in the measured order, where the mark was 75% and chance gives 50%. No other reagent or sort of surface was tested. Si(CH₃)₄, which doesn't react, lay above SiCl₄ on 5 of the 5 fluorides that have both values, where the mark was 5 of 6. No single step's measured barrier was found. RPBE has no dispersion term, so can put a state that dispersion binds, as it does a large adsorbed molecule, far too high. The methods' agreement is therefore also counted without it. A search with twice the effort and another seed led DFT to a highest saddle or a product over 0.1 eV lower in 8 of 28 repeated cases (by up to 1.19 eV), and to another sort of outcome in 3. On bare oxides alone, it found a lower one in 4 of 7. "], "members": [{"member": "Br", "note": "F* + HBr → Br* + HF. Once the gas had left, the ligand moved to another atom. A first search with the ligand held on the reacting atom put it 0.7 eV higher in r²SCAN+rVV10. Its own record lists a doubt.", "r²SCAN+rVV10": 0.38, "HSE06-D3(BJ)": 0.24, "rev-vdW-DF2": 0.38, "RPBE": 0.48, "ωB97M-V": 0.33}, {"member": "Cl", "note": "F* + HCl → Cl* + HF. Once the gas had left, the ligand moved to another atom. A first search with the ligand held on the reacting atom put it 0.7 eV higher in r²SCAN+rVV10. Its own record lists a doubt.", "r²SCAN+rVV10": 0.35, "HSE06-D3(BJ)": 0.25, "rev-vdW-DF2": 0.34, "RPBE": 0.42, "ωB97M-V": 0.31}, {"member": "HCOO", "note": "F* + HCOOH → HCOO* + HF. Its own record lists a doubt.", "r²SCAN+rVV10": -1.12, "HSE06-D3(BJ)": -1.06, "rev-vdW-DF2": -0.97, "RPBE": -0.49, "ωB97M-V": -1.13}, {"member": "I", "note": "F* + HI → I* + HF. Its own record lists a doubt. With 1 I, that I has taken the place of a neighbouring Al's terminal F, and only leans over to the reacting Al. ", "r²SCAN+rVV10": 0.54, "HSE06-D3(BJ)": 0.36, "rev-vdW-DF2": 0.54, "RPBE": 0.76, "ωB97M-V": 0.49}, {"member": "acac", "note": "F* + Hacac → acac* + HF. acac is acetylacetonate.", "r²SCAN+rVV10": -1.24, "HSE06-D3(BJ)": -1.21, "rev-vdW-DF2": -1.03, "RPBE": -0.22, "ωB97M-V": -1.32}, {"member": "hfac", "note": "F* + Hhfac → hfac* + HF. hfac is hexafluoroacetylacetonate.", "r²SCAN+rVV10": -1.24, "HSE06-D3(BJ)": -0.94, "rev-vdW-DF2": -0.86, "RPBE": 0.38, "ωB97M-V": -1.2}], "agreement": {"margin": 0.03, "all methods but RPBE": {"on_each_member's_sign": {"agree": 6, "disagree": 0}, "on_each_pair's_order": {"agree": 12, "disagree": 1, "too_close_to_tell": 2}}, "all methods": {"on_each_member's_sign": {"agree": 5, "disagree": 1}, "on_each_pair's_order": {"agree": 11, "disagree": 2, "too_close_to_tell": 2}}, "HSE06-D3(BJ) against r²SCAN+rVV10": {"on_each_member's_sign": {"agree": 6, "disagree": 0}, "on_each_pair's_order": {"agree": 12, "disagree": 1, "too_close_to_tell": 2}, "mean_difference": -0.005, "mean_absolute_difference_as_percent_of_the_mean_size": 16.6, "mean_absolute_difference_in_changes_between_members_as_percent_of_their_mean_size": 20.6}, "rev-vdW-DF2 against r²SCAN+rVV10": {"on_each_member's_sign": {"agree": 6, "disagree": 0}, "on_each_pair's_order": {"agree": 12, "disagree": 1, "too_close_to_tell": 2}, "mean_difference": 0.122, "mean_absolute_difference_as_percent_of_the_mean_size": 15.4, "mean_absolute_difference_in_changes_between_members_as_percent_of_their_mean_size": 17.9}, "ωB97M-V against r²SCAN+rVV10": {"on_each_member's_sign": {"agree": 6, "disagree": 0}, "on_each_pair's_order": {"agree": 13, "disagree": 0, "too_close_to_tell": 2}, "mean_difference": -0.0317, "mean_absolute_difference_as_percent_of_the_mean_size": 5.5, "mean_absolute_difference_in_changes_between_members_as_percent_of_their_mean_size": 4.8}, "RPBE against r²SCAN+rVV10": {"on_each_member's_sign": {"agree": 5, "disagree": 1}, "on_each_pair's_order": {"agree": 11, "disagree": 2, "too_close_to_tell": 2}, "mean_difference": 0.61, "mean_absolute_difference_as_percent_of_the_mean_size": 75.2, "mean_absolute_difference_in_changes_between_members_as_percent_of_their_mean_size": 71.7}}}]}